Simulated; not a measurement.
{"formula": "AgAu5Zn6", "space_group": "Cmmm", "property": "Bader charges", "method": {"name": "r²SCAN, with Bader's analysis of the density", "program": "our DFT code", "known_error": "In our tests on over 100 crystals, our DFT code's and VASP's mean charges of an element differed by 0.01 e in the median, and by about 0.3 e at most, in perchlorates, where our DFT code's match a calculation with all the electrons."}, "notes": ["Sites are numbered by element in the order of the structure's list, and are given only where an element's atoms differ by 0.05 e or more.", "A Bader charge is not an oxidation state: in a salt it's usually smaller, and in an alloy it also counts how the atoms share the space.", "Our own script averages the atoms' charges, and gives any maximum of the density on a bond between two like atoms of a non-metal or metalloid to those atoms.", "Electrons between the atoms, as in an electride, count as an atom's unless the density has a maximum there.", "The values leave out spin–orbit coupling."], "values": {"mean_charges_e": {"Ag": -0.12, "Au": -0.67, "Zn": 0.58}, "charges_of_unlike_sites_e": {"Au1": -0.7, "Au2": -0.72, "Au3": -0.61}, "mean_basin_volumes_Å3": {"Ag": 16.9, "Au": 20.2, "Zn": 11.6}}, "structure": {"cell": {"a": 4.412, "b": 13.269, "c": 6.399}, "sites": [["Ag", "2a", 0, 0, 0], ["Au", "2d", 0, 0, 0.5], ["Au", "4i", 0, 0.3415, 0], ["Au", "4j", 0, 0.3312, 0.5], ["Zn", "4l", 0, 0.5, 0.26], ["Zn", "8n", 0, 0.1691, 0.246]], "relaxed_in": "r²SCAN", "starting_structure": "a calculated one from the Alexandria database"}, "ground_state": {"method": "r²SCAN", "program": "our DFT code", "energy_above_hull_meV_per_atom": 8, "magnetic_order": "none"}, "notes_on_the_results": {"notes": ["The remaining notes are on the crystal's structure and ground state.", "The crystal's relaxation began in space group C2/m with 12 atoms in the primitive cell, and ended within 0.03 Å of the higher symmetry of space group Cmmm."]}, "run_times": {"this_property": ["Our DFT code, r²SCAN single point with Bader charges (12 atoms, 480 k-points): 55 s on 4 vCPUs (AMD EPYC)."]}}